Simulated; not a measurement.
{"formula": "MgSiAsP", "space_group": "I2_12_12_1", "property": "point defect", "of": {"defect": "O on P's site"}, "method": {"name": "HSE06 supercell at one k-point, with the atoms held where r²SCAN left them after a search in PBEsol, and corrected for its size", "program": "VASP 6.6.1, with our DFT code for the band gap and the permittivities, and pydefect 0.10.1 for the correction"}, "notes": ["Charges from +1 to −1 were calculated, in a supercell of 48 atoms whose images lie 10.6 Å apart. There, at one mean-value k-point, away from Γ, VASP relaxed eleven defect structures with PBEsol, and then, with r²SCAN, the best at each charge that the defect held. A relaxation stops, often at its first step in the second functional, once it is predicted to gain under 4 meV more in the first or 8 meV in the second, and that gain is counted. One that runs out of steps may have up to 50 meV left. The size correction (after Kumagai and Oba) uses a static permittivity of 10.3 to 10.7 by axis.", "Only the nearest neighbours are listed, so longer bonds may be left out.", "The remaining notes are on the crystal's structure and ground state.", "The gap in r²SCAN is typically 20 to 30% too narrow, by our tests."], "caution": "Some of these results are doubtful; see the notes after them.", "values": {"host_band_gap_eV": 1.89, "stable_charges": [1, 0, -1], "transition_levels": [{"charges": "+1/0", "above_valence_band_eV": 1.13, "below_conduction_band_eV": 0.76}, {"charges": "0/-1", "above_valence_band_eV": 1.16, "below_conduction_band_eV": 0.74}]}, "structure": {"cell": {"a": 5.78, "b": 5.853, "c": 10.44}, "sites": [["Mg", "4c", 0, 0.25, 0.1172], ["Si", "4c", 0, 0.25, 0.621], ["As", "4a", 0.2838, 0, 0.25], ["P", "4b", 0.25, 0.5452, 0]], "relaxed_in": "r²SCAN", "starting_structure": "a calculated one, made by putting other elements into a structure from the Materials Project or the Crystallography Open Database and relaxing it with the learned potential PET-OMat"}, "ground_state": {"method": "r²SCAN", "program": "our DFT code", "energy_above_hull_meV_per_atom": 5, "magnetic_order": "none"}, "notes_on_the_results": {"notes": ["VASP then ran HSE06 on three of the defect's structures and on the perfect cell, with the atoms held. Those are the states that were stable in r²SCAN or might become so, and the hybrid hasn't tested any other charge. The valence-band top is the perfect cell's highest level, moved by r²SCAN's step from its k-point to the true top, and the gap of 1.9 eV is HSE06's by our DFT code.", "As the Fermi level rises through the gap, the defect's charge goes from +1 to 0, then −1. (+1/0) lies 1.13 eV above the valence-band top and 0.76 eV below the conduction-band bottom. (0/−1) lies 1.16 eV above the valence-band top and 0.74 eV below the conduction-band bottom.", "Counting from the valence-band top, the study from r²SCAN's energies, in the same gap, has (+1/0) at 0.96 eV; (0/−1) at 1.20 eV.", "At a charge of +1, it has 2 Si at 1.74 Å, where P had 2 Si at 2.26 Å and 2 Mg at 2.56 Å (of which 2 Mg are now 3.16 to 3.26 Å away), and lies 0.6 Å off the site. At a charge of 0, with one unpaired electron and 50% of the atoms' spin on one Si, it has 1 Si at 1.68 Å and 2 Mg at 2.05 to 2.08 Å, where P had 2 Si at 2.26 Å and 2 Mg at 2.56 Å (of which 1 Si is now 3.25 Å away), and lies 0.8 Å off the site. At a charge of −1, it has 1 Si at 1.66 Å and 2 Mg at 2.01 to 2.06 Å, where P had 2 Si at 2.26 Å and 2 Mg at 2.56 Å (of which 1 Si is now 3.21 Å away), and lies 1.0 Å off the site, and one Mg atom has moved 0.9 Å towards the defect's site.", "The charge 0 is stable by only 0.02 eV, which is within this method's error, so it may not be stable at all."], "on_the_method": {"known_error": "Twenty donors' levels were 0.13 eV from measured ones on average, but the eight deeper than 0.1 eV were 0.3 off and the worst 1.2."}}, "run_times": {"this_property": ["Our DFT code, r²SCAN single point (8 atoms, 72 k-points): 10 s on 4 vCPUs (AMD EPYC).", "Our DFT code, HSE06 single point with band energies (8 atoms, 4×4×4 k-mesh, bands at 3 k-points): 42 s on 16 vCPUs (AMD EPYC).", "Our DFT code, r²SCAN single point with band energies (8 atoms, 5×5×5 k-mesh, bands at 4 k-points): 11 s on 4 vCPUs (AMD EPYC).", "Our DFT code, r²SCAN DFPT Γ-point phonons, permittivity and Born charges with their ground state (8 atoms, 96 k-points, further k-points of its own for the field's response): 31 s on 16 vCPUs (AMD EPYC).", "pydefect, finite-size charge corrections, 12 runs: 2 to 3 s each on 4 vCPUs (AMD EPYC), summing to 26 s.", "Its runs, timed or not, include those on the perfect crystal, and the semilocal search for the defect's structures."]}}